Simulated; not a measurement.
{"formula": "Sr2Pt4Ge3P", "space_group": "P-4m2", "property": "electric field gradients and quadrupole couplings", "method": {"name": "r²SCAN", "program": "dft", "known_error": "In our tests on 74 crystals, 83 quadrupole couplings of various elements lay typically 10% from the measured ones, and within 25% four times in five, though small ones can be far off."}, "notes": ["The gradients are for atoms at rest. Vzz is the tensor's principal value of largest size. A coupling is the size of eQVzz/h, for the isotope's tabulated quadrupole moment Q (Stone, IAEA, INDC(NDS)-0833, 2021). A site's number counts its element's sites in the structure's order.", "Spin–orbit coupling is left out, which can move the gradients at and beside Pt. In our tests it moved some heavy elements' by next to nothing, and Bi's in Bi₂Se₃ by over half."], "caution": "Some of these results are doubtful; see the notes after them.", "structure": {"cell": {"a": 4.445, "c": 9.824}, "sites": [["Sr", "2g", 0, 0.5, 0.258], ["Pt", "1a", 0, 0, 0], ["Pt", "1b", 0.5, 0.5, 0], ["Pt", "2g", 0, 0.5, 0.6134], ["Ge", "1c", 0.5, 0.5, 0.5], ["Ge", "2g", 0, 0.5, 0.8746], ["P", "1d", 0, 0, 0.5]], "relaxed_in": "r²SCAN", "starting_structure": "a calculated one from the Alexandria database"}, "values": {"sites": {"Sr": {"Vzz_1e21_V_per_m2": 0.79, "asymmetry": 0.72, "isotope": "87Sr", "quadrupole_coupling_size_MHz": 5.8, "highest_NQR_line_MHz": 0.924}, "Pt1": {"Vzz_1e21_V_per_m2": null}, "Pt2": {"Vzz_1e21_V_per_m2": null}, "Pt3": {"Vzz_1e21_V_per_m2": null}, "Ge1": {"Vzz_1e21_V_per_m2": -10.3, "asymmetry": 0.0, "Vzz_axis": "along c", "isotope": "73Ge", "quadrupole_coupling_size_MHz": 48.7, "highest_NQR_line_MHz": 8.11}, "Ge2": {"Vzz_1e21_V_per_m2": -0.77, "asymmetry": 0.26, "Vzz_axis": "along c (towards a neighbouring Pt)", "isotope": "73Ge", "quadrupole_coupling_size_MHz": 3.67, "highest_NQR_line_MHz": 0.608}, "P": {"Vzz_1e21_V_per_m2": -3.77, "asymmetry": 0.0}}}, "ground_state": {"method": "r²SCAN", "program": "dft", "energy_above_hull_meV_per_atom": 45, "magnetic_order": "none"}, "notes_on_the_results": {"notes": ["In 10²¹ V/m², Vzz comes out as +9.68 (asymmetry 0.00) at Pt1, +9.84 (asymmetry 0.00) at Pt2 and +2.88 (asymmetry 0.08) at Pt3. That isn't given as a value, since it's what is left of large parts that cancel, on which our codes have disagreed.", "At Ge2, a coarser mesh of k-points changes the gradient by 9%.", "By Löwdin's projections, Ge1's p orbital along the axis of Vzz holds 1.09 electrons, and the two across it 0.84 each on average; Ge2's p orbital along the axis of Vzz holds 0.97 electrons, and the two across it 0.96 each on average. These counts move charge from anions to cations, so they compare only between sites with like neighbours, and to about 0.03 electron. In our tests such counts followed large changes of a gradient, but not always those of about 10%.", "At Sr and P, a coarser mesh of k-points may change the gradient by up to a quarter, or by 0.04 × 10²¹ V/m² where it is small."]}, "run_times": {"this_property": ["r²SCAN single point with electric field gradients (10 atoms, 1,944 k-points): 30 s on 16 vCPUs (AMD EPYC).", "r²SCAN single point with electric field gradients (10 atoms, 968 k-points): 50 s on 4 vCPUs (AMD EPYC).", "r²SCAN single point (10 atoms, 486 k-points): 38 s on 4 vCPUs (AMD EPYC).", "Together these used 14 vCPU-minutes."]}}